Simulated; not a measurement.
{"formula": "Li2TlSb", "space_group": "Fm-3m", "property": "spin–orbit splittings at the band edges", "method": {"name": "r²SCAN with spin–orbit coupling", "program": "dft", "known_error": "In our tests on 11 semiconductors with no atom heavier than tellurium, r²SCAN's split-off energies were typically 5% under the measured ones (in Carrier and Wei, arXiv:cond-mat/0403409), while its gaps are usually too narrow, and its spin splittings have had only one test against measurement (Sakano et al., arXiv:1205.3005)."}, "notes": ["The bands, and so the gap, were made self-consistent with spin–orbit coupling, with no atom moved.", "The crystal has an inversion, which with time reversal keeps every level twofold, so no band's spins are split.", "The remaining notes are on the crystal's structure and ground state.", "The ground state's two gaps alone don't show whether spin–orbit coupling has inverted the bands.", "With spin–orbit coupling a gap in r²SCAN is usually too narrow, unless the bands are inverted, so it needn't be nearer the real one than the gap without."], "caution": "Some of these results are doubtful; see the notes after them.", "structure": {"cell": {"a": 7.047}, "sites": [["Li", "8c", 0.25, 0.25, 0.25], ["Tl", "4a", 0, 0, 0], ["Sb", "4b", 0.5, 0.5, 0.5]], "relaxed_in": "r²SCAN", "starting_structure": "a calculated one from the Alexandria database"}, "values": {"r²SCAN_gap_without_the_coupling_eV": 0.53, "r²SCAN_gap_with_the_coupling_eV": 0.12, "valence_top_at": "L", "conduction_bottom_at": "L", "valence_spin_splitting_meV": 0, "valence_spin_splitting_coefficient_α_eV_Å": 0, "conduction_spin_splitting_meV": 0, "conduction_spin_splitting_coefficient_α_eV_Å": 0}, "ground_state": {"method": "r²SCAN", "program": "dft", "energy_above_hull_meV_per_atom": 39, "magnetic_order": "none"}, "notes_on_the_results": {"notes": ["In so narrow a gap the coupling may have inverted the bands, which this calculation doesn't check.", "Without the coupling, the conduction edge at L has three levels within 117 meV. With it, the second pair of levels there lies 746 meV higher than the first, and the third 882 meV higher. The closest fit to one threefold level has a split-off energy of 808 meV. That doesn't count as a value, since the coupling may have carried them past the other edge.", "Without the coupling, the valence edge isn't a threefold level that lies clear of the other bands, so it gets no split-off energy.", "The remaining notes are on the crystal's structure and ground state.", "Without spin–orbit coupling, a narrow gap in r²SCAN of a compound of Sb, Te, Hg or Tl can be too wide as well as too narrow."]}, "run_times": {"this_property": ["r²SCAN+SOC single point with band energies (4 atoms, 5×5×5 k-mesh, with a search for the band edges over many further k-points): 7 s on 4 vCPUs (Intel Xeon)."]}}